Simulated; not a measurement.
{"formula": "Zn2SnGeN4", "space_group": "Pmn2_1", "property": "dielectric response", "method": {"name": "r²SCAN perturbation theory, at 0 K", "program": "dft", "known_error": "In our tests against measurements, in r²SCAN, electronic permittivities of main-group and closed-shell compounds were typically 4% too high (65 crystals), and static ones under 20 were 4% off (85, mostly measured at room temperature)."}, "notes": ["In our tests on crystals that have gaps under 1.5 eV and no Pb or Bi, the electronic permittivity was up to 40% off.", "The indices and the reflectance, at normal incidence, hold well below the gap and above the vibrations, and the polarisability is by Clausius and Mossotti's relation. A single permittivity is a mean over directions, and the single index and the reflectance follow from the mean electronic permittivity. The principal indices are listed lowest first, and the birefringence is their spread.", "Tensors have x along a and y in the plane of a and b, and a Born tensor is that of the atom at its site's listed position, with a row for each direction of the field. An element's sites are numbered in the structure's order.", "The listed frequencies are harmonic, at Γ and transverse, with each degenerate set given once. Stability away from Γ wasn't calculated.", "The static permittivity is for a cell that keeps its shape, so it leaves out any part from a piezoelectric strain.", "The values leave out spin–orbit coupling."], "caution": "Some of these results are doubtful; see the notes after them.", "structure": {"cell": {"a": 6.487, "b": 5.702, "c": 5.335}, "sites": [["Zn", "4b", 0.2492, 0.166, 0], ["Sn", "2a", 0, 0.3411, 0.5004], ["Ge", "2a", 0, 0.672, 0.0017], ["N", "2a", 0, 0.3608, 0.8885], ["N", "2a", 0, 0.6741, 0.3506], ["N", "4b", 0.2339, 0.8284, 0.8833]], "relaxed_in": "r²SCAN", "starting_structure": "a calculated one from the Alexandria database"}, "values": {"static_permittivity": 11.1, "electronic_permittivity": 6.29, "ionic_permittivity": 4.8, "refractive_index": 2.51, "principal_refractive_indices": [2.464, 2.524, 2.536], "birefringence": 0.071, "reflectance_below_the_gap": 0.185, "electronic_polarisability_Å3_per_formula_unit": 15.0, "static_permittivity_tensor": [[11.3, 0, 0], [0, 10.2, 0], [0, 0, 11.8]], "electronic_permittivity_tensor": [[6.37, 0, 0], [0, 6.07, 0], [0, 0, 6.43]], "born_charges_e": [{"site": "Zn", "mean": 2.05, "tensor": [[1.83, -0.05, -0.05], [0.07, 2.22, 0.06], [0.05, -0.15, 2.1]]}, {"site": "Sn", "mean": 3.41, "tensor": [[3.63, 0, 0], [0, 2.98, 0.02], [0, -0.19, 3.62]]}, {"site": "Ge", "mean": 3.07, "tensor": [[3.41, 0, 0], [0, 2.63, -0.16], [0, 0.43, 3.18]]}, {"site": "N1", "mean": -2.64, "tensor": [[-2.36, 0, 0], [0, -2.7, -0.27], [0, -0.34, -2.84]]}, {"site": "N2", "mean": -2.63, "tensor": [[-2.36, 0, 0], [0, -2.36, 0.23], [0, 0.08, -3.18]]}, {"site": "N3", "mean": -2.65, "tensor": [[-2.99, -0.18, 0.16], [-0.12, -2.49, 0.12], [0.1, 0.02, -2.48]]}], "infrared_active_frequencies_cm-1": [114, 136, 150, 156, 163, 165, 185, 187, 194, 197, 214, 259, 261, 273, 286, 299, 441, 465, 492, 502, 530, 546, 549, 565, 570, 586, 612, 617, 648, 680, 682, 700, 708, 713, 731], "permittivity_that_each_adds": [0.0, 0.0, 0.02, 0.0, 0.01, 0.0, 0.0, 0.0, 0.0, 0.04, 0.0, 0.25, 0.06, 0.13, 0.09, 0.0, 0.99, 0.95, 0.44, 0.0, 0.41, 0.0, 0.17, 0.43, 0.15, 0.0, 0.01, 0.02, 0.38, 0.03, 0.05, 0.09, 0.05, 0.04, 0.0], "other_optical_frequencies_cm-1": [106, 117, 149, 183, 268, 423, 486, 560, 585, 645], "highest_polar_longitudinal_frequency_cm-1": 756}, "ground_state": {"method": "r²SCAN", "program": "dft", "energy_above_hull_meV_per_atom": 11, "magnetic_order": "none"}, "notes_on_the_results": {"notes": ["The k-mesh may be coarse for the vibrations. It wasn't refined further, since a small error in their forces would change the static permittivity by under 4%.", "The least direct gap is only 1.03 eV in r²SCAN, whose gaps are usually too narrow, so the electronic permittivity and the figures that follow from it may be too large. In our tests r²SCAN's ε∞ was 7% above measurement in GaAs, but 29% in Cu₂O, whose band edge has d states.", "Of the 4.80 that the ions add to the mean permittivity, 0.99 comes from the vibration at 441 cm⁻¹ (kinetic energy 86% N), 0.95 from that at 465 cm⁻¹ (88% N) and 0.44 from that at 492 cm⁻¹ (91% N). The lowest vibration that adds 0.1 or more is at 259 cm⁻¹ (48% Zn and 45% Ge), and adds 0.25. The polar vibrations' mean frequency, weighted by what each adds and taken over inverse squares, is 443 cm⁻¹. That leaves out those under 259 cm⁻¹, which together add only 0.07.", "The lowest optical vibration's kinetic energy is 63% Sn, 25% Ge and 10% N, and the highest one's 97% N.", "The remaining notes are on the crystal's structure and ground state.", "At its size, the gap in r²SCAN is typically 20 to 40% too narrow, by our tests, and can be under half the real one."]}, "run_times": {"this_property": ["r²SCAN DFPT Γ-point phonons, permittivity and Born charges with their ground state (16 atoms, 120 k-points, 720-point k-mesh for the density and further k-points of its own for the field's response): 2.7 min on 16 vCPUs (AMD EPYC)."]}}